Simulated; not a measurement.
{"formula": "PdIn5", "space_group": "Pmma", "property": "relaxed structure and formation energy", "method": {"name": "r²SCAN", "program": "dft", "known_error": "On alloys and other crystals with few anions or none in our tests, it missed measured formation enthalpies by 0.05 eV per atom and volumes by 1.5% on average. Its competing phases and elements may have used any of our builds. Put on one zero, their energies agreed within 0.13 meV per atom in nine of ten, but about one magnetic run in fifty ended in another state."}, "notes": ["A learned potential took the relaxation's first steps, and DFT finished it. No distortion of lower symmetry was looked for, except any that an order of spins or orbitals brings, so the crystal may be unstable against one.", "The hull is built from a list of measured and predicted phases of these elements, in the same method. Most of those were relaxed by a learned potential and then loosely by DFT, which in a few left the potential's cell as it was.", "In our tests the cohesive energies of 22 transition metals missed by 0.4 eV per atom on average, and a compound carries its elements' errors in proportion.", "The states at the Fermi level are averaged over about 0.1 eV.", "A label such as In1 counts that element's sites, in the structure's order.", "The formation energy is relative to fcc Pd (ferromagnetic in r²SCAN, unlike the real metal; the moments lower that metal by about 10 meV per Pd atom) and tetragonal In."], "caution": "Some of these results are doubtful; see the notes after them.", "structure": {"cell": {"a": 8.787, "b": 4.245, "c": 7.547}, "sites": [["Pd", "2e", 0.25, 0, 0.2024], ["In", "2a", 0, 0, 0], ["In", "2e", 0.25, 0, 0.5704], ["In", "2f", 0.25, 0.5, 0.9026], ["In", "4j", 0.057, 0.5, 0.3143]], "relaxed_in": "r²SCAN", "before_relaxation": {"source": "a calculated one from the Alexandria database", "space_group": "Pmma", "cell": {"a": 9.026, "b": 4.334, "c": 7.439}, "sites": [["Pd", "2e", 0.25, 0, 0.2039], ["In", "2a", 0, 0, 0], ["In", "2e", 0.25, 0, 0.5816], ["In", "2f", 0.25, 0.5, 0.9026], ["In", "4j", 0.0614, 0.5, 0.3139]]}}, "values": {"formation_energy_eV_per_atom": -0.224, "energy_above_hull_meV_per_atom": 39, "cohesive_energy_eV_per_atom": 2.91, "band_gap_eV": 0.0, "states_at_fermi_level_per_eV_per_atom": 0.35, "unenhanced_sommerfeld_coefficient_mJ_per_K2_per_mol_of_atoms": 0.81, "density_g_per_cm3": 8.03, "volume_Å3_per_atom": 23.46, "magnetic_order": "none", "dimensions_of_bonding": 3, "is_polar": false, "nearest_neighbours_Å": {"Pd–In": 2.68}, "neighbours": {"Pd": "9 In at 2.68 to 3.10 Å [tricapped trigonal prism]", "In1": "2 Pd at 2.68 Å (180° apart) and 8 In (4 at 3.14 and 4 at 3.22 Å)", "In2": "1 Pd at 2.78 Å and 10 In (2 at 3.29, 4 at 3.33 and 4 at 3.54 Å)", "In3": "2 Pd at 3.10 Å and 10 In at 3.14 to 3.54 Å [distorted cuboctahedron]", "In4": "2 Pd at 2.85 Å and 10 In at 2.98 to 3.54 Å"}, "lowest_mixture_of_other_formulas": [{"formula": "Pd3In7", "space_group": "Im-3m", "share_of_atoms": 0.556, "formation_energy_eV_per_atom": -0.458, "structure_is_from": "the Materials Project"}, {"formula": "In", "space_group": "Cmce", "share_of_atoms": 0.444, "formation_energy_eV_per_atom": -0.019, "lies_below_the_elements_reference": true, "structure_is_by_analogy": true}], "energy_above_that_mixture_meV_per_atom": 39}, "notes_on_the_results": {"notes": ["Another structure of this formula, one built by analogy with a form of PdAuIn₄, in space group P4/mmm, lies 20 meV per atom below the crystal. That structure has a formation energy of −0.244 eV per atom and 25.1 Å³ per atom, and is listed with 6 atoms in its primitive cell. On its own mesh of k-points, that structure's gap is zero in r²SCAN.", "No moments survive from a start with parallel spins."]}, "run_times": {"relaxation_and_ground_state": ["The learned potential PET-MAD, first guess at the structure, which DFT may not use (12 atoms): 17 s on 4 vCPUs (AMD EPYC).", "r²SCAN single point, 3 runs (12 atoms): from 12 s (112 k-points, light settings) to 21 s (112 k-points, spin-polarised, light settings) on 4 vCPUs (AMD EPYC), summing to 47 s.", "r²SCAN single point (12 atoms, 320 k-points): 16 s on 16 vCPUs (AMD EPYC).", "r²SCAN relaxation, 2 runs (12 atoms): 16 s (144 k-points, 7 steps) and 19 s (320 k-points, 4 steps) on 16 vCPUs (AMD EPYC).", "r²SCAN single point with band energies (12 atoms, 168 k-points, bands at 170 k-points): 13 s on 16 vCPUs (AMD EPYC).", "Together these used 21 vCPU-minutes."]}}